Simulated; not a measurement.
{"formula": "CaYPd2In4", "space_group": "Amm2", "property": "optical response and colour of a metal", "method": {"name": "r²SCAN", "program": "dft", "known_error": "In our tests on 21 metals, its reflectance near 633 nm missed the measured one by 4 percentage points in the median, but by 19 to 28 in copper, TiN and AuAl₂, and in an earlier test by 38 in VN."}, "notes": ["The spectrum is that of independent particles, without local fields or spin–orbit coupling. The free electrons' damping isn't calculated, but taken as 0.1 eV. The transitions between bands are smeared by 0.1 eV, and their lifetimes, which would smooth peaks and dips, are left out.", "A reflectance is a flat surface's at normal incidence, and the colour is that of its mirror reflection in daylight. They and ε are means over polarisations. The film is free-standing and has that mean ε, and the sunlight is AM1.5G. The sphere is far smaller than the wavelength, and a value for a range is a mean over photon energy.", "The lowest plasmon is taken as the first energy at which ε₁ rises through zero with an ε₂ under 2, or under 5 if that zero is sharp. The strongest peak of energy loss can lie far higher. Over 8 eV ε₁ often grazes zero, so the plasmon can be many eV wide, and another zero could have counted. Its energy hasn't been tested against measurement."], "structure": {"cell": {"a": 7.611, "b": 4.473, "c": 10.506}, "sites": [["Ca", "2a", 0, 0, 0], ["Y", "2b", 0.5, 0, 0.1405], ["Pd", "2a", 0, 0, 0.2821], ["Pd", "2b", 0.5, 0, 0.8577], ["In", "4c", 0.1995, 0, 0.7112], ["In", "4c", 0.3014, 0, 0.4288]], "relaxed_in": "r²SCAN", "starting_structure": "a calculated one from the Open Quantum Materials Database"}, "values": {"unscreened_plasma_energy_of_free_electrons_eV": 4.23, "least_unscreened_plasma_energy_over_polarisations_eV": 3.98, "polarisation_of_plasmon_and_onset": "along b", "lowest_plasmon_eV": 12.0, "interband_onset_eV": null, "reflectance_percent": {"450 nm": 54, "550 nm": 53, "633 nm": 56, "650 nm": 57}, "permittivity_at_633_nm": {"ε1": -3.7, "ε2": 19}, "interband_ε2": {"0.5 eV": 54, "0.75 eV": 38, "1 eV": 30, "1.25 eV": 24, "1.5 eV": 19, "2 eV": 17, "3 eV": 11, "5 eV": 5.8}, "plasmonic_quality_−ε1/ε2_at_633_nm": 0.2, "colour_CIELAB": {"L*": 78, "a*": 1, "b*": 0, "C*": 1}, "sunlight_absorbed_by_an_opaque_piece_percent": 41, "daylight_through_a_10_nm_film_percent": 26, "width_of_hyperbolic_range_eV": 0.0, "absorption_of_a_small_sphere_in_water_um2_per_um3": {"400 to 700 nm": 18, "700 to 1350 nm": 6.1}, "mean_interband_ε2_from_800_to_2500_nm": 31}, "ground_state": {"method": "r²SCAN", "program": "dft", "energy_above_hull_meV_per_atom": 12, "magnetic_order": "none"}, "notes_on_the_results": {"notes": ["The free electrons' plasma energy is 4.23 eV (4.0 along a, 4.5 along b and 4.2 along c). The plasmon is given for light polarised along b, where the crystal conducts best. That polarisation's ε₁ first rises through zero at 1.52 eV, but with an ε₂ of 16 that is too damped to count as a plasmon. The lowest zero that is sharp, or has little loss, is the plasmon at 12.00 eV.", "For light polarised along b, the ε₂ of the transitions between bands is already over 1 at 0.3 eV, the lowest energy that is looked at, so no onset is given. A clear window, in which it stays under 1 just above the plasmon, is looked for only where the plasmon lies under 5 eV.", "At 633 nm, depending on the polarisation, it reflects 53% along a, 56% along b and 60% along c, a contrast of 7 points.", "The absorption of a small sphere of it in water has no strong, clear peak between 0.5 and 5 eV, but rises to 89 μm² per μm³ by 5 eV. The sphere's plasmon needs ε₁ near −3.5 and a small ε₂.", "From 2.75 eV to 3.40 eV, ε₁ is negative for one polarisation and positive for another, and that is the widest of several such stretches. But to count as hyperbolic it has to be larger in size than ε₂ in both, and no such range is 0.05 eV wide. Within that stretch it comes nearest at 2.92 eV, where ε is 0.82 + 14i along a, −0.54 + 9.8i along b and −7.4 + 9.3i along c."]}, "run_times": {"this_property": ["r²SCAN single point with independent-particle optics (8 atoms, 320 k-points, 80-point k-mesh for the optics, 127 bands, k·p interpolation between the k-points): 87 s on 4 vCPUs (AMD EPYC)."]}}